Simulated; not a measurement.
{"series": "H at one Si vacancy (at Si77, a vacancy of Si) in a stack of HfO₂/SiO₂ on Si₀.₇₅Ge₀.₂₅(001), by the number of passivating atoms", "what_changes": "the number of passivating atoms", "about": "These values are gathered from the members' own records, and the series may have further members that aren't given here. A pair of members is compared in the methods that have both. The methods disagree on it if two put it in opposite orders, each by more than any stated margin, and it's otherwise too close to tell if one is within that margin. Signs are counted likewise. A percentage is null where the mean size is within the margin. Agreement between methods doesn't show that they're right.", "quantities": [{"quantity": "the binding energy against the free atoms or radicals, in eV, with the Fermi level at mid-gap in Si₀.₇₅Ge₀.₂₅", "methods_and_checks": ["Plane-wave PAW DFT, with waves that fade out about a cutoff of 510 eV and end at 561, the one k-point (¼, ¼, ¼) and 0.01 eV of Gaussian smearing. The meta-GGA r²SCAN and the screened hybrid HSE06 each relaxed all the atoms, at a fixed lattice. The learned potential PET-MAD proposed the forms. Each defect is in its lowest held charge, and a group such as OH is whole unless a note says otherwise. A layer's band edges are calculated apart, in the same functional on a k-mesh, and lined up by the potential at its inner atoms. They are the bulk material's, and lack a thin layer's confinement, though a monolayer's are those of the lone sheet. A crystal's have r²SCAN's shift from spin–orbit coupling, which nothing else has, and a glass's lie in the tails of its bands. Against 10 measured activation energies of H₂'s reaction with dangling bonds and of the H's loss, with zero-point terms, HSE06 was 0.35 eV off on average (16% of their size). That missed our marks, but beat predicting no change between like cases. The others' mean misses were: HISS 0.36 eV (17%), r²SCAN 0.39 eV (18%). At the Si and Ge of a channel, its barriers counted from H₂ in the gas were on average 0.33 eV too low (21%), and its energies to free an H atom 0.48 eV too high (18%). Some of the measured barriers count from H₂ dissolved in the oxide, which could move that first error by 0.1 eV (6%) either way. Those are all in Si, SiGe, SiC or SiO₂, and no other material's, passivant's or step's energy was checked. r²SCAN's anharmonic X–H stretches were on average 2.6% from 12 measured ones, some of them on free surfaces. That failed our check, as it did no better between like cases than predicting no change. Against 10 measured levels of dangling bonds at Si and SiC under SiO₂, HSE06 was 0.58 eV off on average (28% of the gap). That failed our check, as it did no better between like cases than predicting no change. On Si its +1/0 levels were on average 0.31 eV too low (28%), and its 0/−1 levels 0.13 eV too high (12%). On SiC those of a C adatom over a second-layer C, which may not be the measured centre, were 2.01 eV too high (62%). Against 46 measured levels of main-group defects in bulk crystals, placed in the middle of such stacks' channels, HSE06 gave a value for 43, and was 0.13 eV off on average (7% of the gap). That missed our marks, but beat predicting no change between like cases. Against 24 measured levels of transition metals placed likewise, HSE06 was 0.18 eV off on average (13% of the gap). That passed our check. Against 9 measured levels in insulators, which are less surely assigned, HSE06 gave a value for 7, and was 0.54 eV off on average (8% of the insulator's calculated gap), mostly too low. That missed our marks, but beat predicting no change between like cases. Against 36 measured valence offsets at insulators, HSE06 was 0.73 eV off on average (36% of their size), mostly too low. That missed our marks, but beat predicting no change between like cases. HSE06's isotropic hyperfine couplings were a median of 22% from 9 measured ones. That missed our marks, but beat predicting no change between like cases. For HfO₂/SiO₂ on Si₀.₇₅Ge₀.₂₅(001), the HSE06 barrier for holes from amorphous HfO₂ into amorphous SiO₂, as a mean over its interfaces, is 0.54 eV (53%) under the median of 2 laboratories' measurements. "], "members": [{"member": "H", "note": "At mid-gap HSE06 has the charge −2 when bare, and −1 with the passivant. Bare: In HSE06's charge −2 every held start rebonded, so that the defect left the site at which it was made, or spread into the glass. A level to a charge that stayed includes that rearrangement, which needn't be undone when the carrier returns. Bare: In r²SCAN charge −1 lies 0.46 eV lower, by its relaxation alone, once the defect has moved to a site nearby, which isn't counted here. With the passivant: In charge +1 the atoms ended in different forms in HSE06 and r²SCAN, so part of their difference is one of structure. ", "HSE06": 3.08, "HISS": 3.45, "r²SCAN": 3.04}, {"member": "2 H", "note": "At mid-gap HSE06 has the charge −2 when bare, and 0 with the passivant. Bare: In HSE06's charge −2 every held start rebonded, so that the defect left the site at which it was made, or spread into the glass. A level to a charge that stayed includes that rearrangement, which needn't be undone when the carrier returns. Bare: In r²SCAN charge −1 lies 0.44 eV lower, by its relaxation alone, once the defect has moved to a site nearby, which isn't counted here.", "HSE06": 6.3, "HISS": 6.65, "r²SCAN": 6.28}, {"member": "3 H", "note": "At mid-gap HSE06 has the charge −2 when bare, and 0 with the passivant. Bare: In HSE06's charge −2 every held start rebonded, so that the defect left the site at which it was made, or spread into the glass. A level to a charge that stayed includes that rearrangement, which needn't be undone when the carrier returns. Bare: In r²SCAN charge −1 lies 0.44 eV lower, by its relaxation alone, once the defect has moved to a site nearby, which isn't counted here.", "HSE06": 9.18, "HISS": 9.82, "r²SCAN": 9.16}, {"member": "4 H", "note": "At mid-gap HSE06 has the charge −2 when bare, and 0 with the passivant. Bare: In HSE06's charge −2 every held start rebonded, so that the defect left the site at which it was made, or spread into the glass. A level to a charge that stayed includes that rearrangement, which needn't be undone when the carrier returns. Bare: In r²SCAN charge −1 lies 0.44 eV lower, by its relaxation alone, once the defect has moved to a site nearby, which isn't counted here.", "HSE06": 12.31, "HISS": 13.02, "r²SCAN": 12.27}], "agreement": {"margin": 0.05, "all methods": {"on_each_member's_sign": {"agree": 4, "disagree": 0}, "on_each_pair's_order": {"agree": 6, "disagree": 0}}, "HISS against HSE06": {"on_each_member's_sign": {"agree": 4, "disagree": 0}, "on_each_pair's_order": {"agree": 6, "disagree": 0}, "mean_difference": 0.518, "mean_absolute_difference_as_percent_of_the_mean_size": 6.7, "mean_absolute_difference_in_changes_between_members_as_percent_of_their_mean_size": 4.4}, "r²SCAN against HSE06": {"on_each_member's_sign": {"agree": 4, "disagree": 0}, "on_each_pair's_order": {"agree": 6, "disagree": 0}, "mean_difference": -0.03, "mean_absolute_difference_as_percent_of_the_mean_size": 0.4, "mean_absolute_difference_in_changes_between_members_as_percent_of_their_mean_size": 0.3}}}, {"quantity": "the energy that passivation takes up, in eV, with atoms exchanged with their elements and the Fermi level at mid-gap in Si₀.₇₅Ge₀.₂₅"}, {"quantity": "the level +1/0 with the passivant, in eV over the valence edge of Si₀.₇₅Ge₀.₂₅", "methods_and_checks": ["Plane-wave PAW DFT, with waves that fade out about a cutoff of 510 eV and end at 561, the one k-point (¼, ¼, ¼) and 0.01 eV of Gaussian smearing. The meta-GGA r²SCAN and the screened hybrid HSE06 each relaxed all the atoms, at a fixed lattice. The learned potential PET-MAD proposed the forms. Each defect is in its lowest held charge, and a group such as OH is whole unless a note says otherwise. A layer's band edges are calculated apart, in the same functional on a k-mesh, and lined up by the potential at its inner atoms. They are the bulk material's, and lack a thin layer's confinement, though a monolayer's are those of the lone sheet. A crystal's have r²SCAN's shift from spin–orbit coupling, which nothing else has, and a glass's lie in the tails of its bands. Against 10 measured activation energies of H₂'s reaction with dangling bonds and of the H's loss, with zero-point terms, HSE06 was 0.35 eV off on average (16% of their size). That missed our marks, but beat predicting no change between like cases. The others' mean misses were: HISS 0.36 eV (17%), r²SCAN 0.39 eV (18%). At the Si and Ge of a channel, its barriers counted from H₂ in the gas were on average 0.33 eV too low (21%), and its energies to free an H atom 0.48 eV too high (18%). Some of the measured barriers count from H₂ dissolved in the oxide, which could move that first error by 0.1 eV (6%) either way. Those are all in Si, SiGe, SiC or SiO₂, and no other material's, passivant's or step's energy was checked. r²SCAN's anharmonic X–H stretches were on average 2.6% from 12 measured ones, some of them on free surfaces. That failed our check, as it did no better between like cases than predicting no change. Against 10 measured levels of dangling bonds at Si and SiC under SiO₂, HSE06 was 0.58 eV off on average (28% of the gap). That failed our check, as it did no better between like cases than predicting no change. On Si its +1/0 levels were on average 0.31 eV too low (28%), and its 0/−1 levels 0.13 eV too high (12%). On SiC those of a C adatom over a second-layer C, which may not be the measured centre, were 2.01 eV too high (62%). Against 46 measured levels of main-group defects in bulk crystals, placed in the middle of such stacks' channels, HSE06 gave a value for 43, and was 0.13 eV off on average (7% of the gap). That missed our marks, but beat predicting no change between like cases. Against 24 measured levels of transition metals placed likewise, HSE06 was 0.18 eV off on average (13% of the gap). That passed our check. Against 9 measured levels in insulators, which are less surely assigned, HSE06 gave a value for 7, and was 0.54 eV off on average (8% of the insulator's calculated gap), mostly too low. That missed our marks, but beat predicting no change between like cases. Against 36 measured valence offsets at insulators, HSE06 was 0.73 eV off on average (36% of their size), mostly too low. That missed our marks, but beat predicting no change between like cases. HSE06's isotropic hyperfine couplings were a median of 22% from 9 measured ones. That missed our marks, but beat predicting no change between like cases. For HfO₂/SiO₂ on Si₀.₇₅Ge₀.₂₅(001), the HSE06 barrier for holes from amorphous HfO₂ into amorphous SiO₂, as a mean over its interfaces, is 0.54 eV (53%) under the median of 2 laboratories' measurements. "], "members": [{"member": "H", "note": "Bare: In HSE06's charge −2 every held start rebonded, so that the defect left the site at which it was made, or spread into the glass. A level to a charge that stayed includes that rearrangement, which needn't be undone when the carrier returns. Bare: In r²SCAN charge −1 lies 0.46 eV lower, by its relaxation alone, once the defect has moved to a site nearby, which isn't counted here. With the passivant: In charge +1 the atoms ended in different forms in HSE06 and r²SCAN, so part of their difference is one of structure. ", "HSE06": -0.06, "HISS": -0.01, "TASK": -0.16, "r²SCAN": -0.28}, {"member": "3 H", "note": "Bare: In HSE06's charge −2 every held start rebonded, so that the defect left the site at which it was made, or spread into the glass. A level to a charge that stayed includes that rearrangement, which needn't be undone when the carrier returns. Bare: In r²SCAN charge −1 lies 0.44 eV lower, by its relaxation alone, once the defect has moved to a site nearby, which isn't counted here.", "HSE06": 0.01, "HISS": 0.04, "TASK": -0.12, "r²SCAN": -0.07}], "agreement": {"margin": 0.05, "HISS against HSE06": {"on_each_member's_sign": {"agree": 0, "disagree": 0, "too_close_to_tell": 2}, "on_each_pair's_order": {"agree": 0, "disagree": 0, "too_close_to_tell": 1}, "mean_difference": 0.04, "mean_absolute_difference_as_percent_of_the_mean_size": null, "mean_absolute_difference_in_changes_between_members_as_percent_of_their_mean_size": 28.6}, "TASK against HSE06": {"on_each_member's_sign": {"agree": 1, "disagree": 0, "too_close_to_tell": 1}, "on_each_pair's_order": {"agree": 0, "disagree": 0, "too_close_to_tell": 1}, "mean_difference": -0.115, "mean_absolute_difference_as_percent_of_the_mean_size": null, "mean_absolute_difference_in_changes_between_members_as_percent_of_their_mean_size": 42.9}, "r²SCAN against HSE06": {"on_each_member's_sign": {"agree": 1, "disagree": 0, "too_close_to_tell": 1}, "on_each_pair's_order": {"agree": 1, "disagree": 0}, "mean_difference": -0.15, "mean_absolute_difference_as_percent_of_the_mean_size": null, "mean_absolute_difference_in_changes_between_members_as_percent_of_their_mean_size": 200.0}}}, {"quantity": "the level 0/−1 with the passivant, in eV over the valence edge of Si₀.₇₅Ge₀.₂₅", "methods_and_checks": ["Plane-wave PAW DFT, with waves that fade out about a cutoff of 510 eV and end at 561, the one k-point (¼, ¼, ¼) and 0.01 eV of Gaussian smearing. The meta-GGA r²SCAN and the screened hybrid HSE06 each relaxed all the atoms, at a fixed lattice. The learned potential PET-MAD proposed the forms. Each defect is in its lowest held charge, and a group such as OH is whole unless a note says otherwise. A layer's band edges are calculated apart, in the same functional on a k-mesh, and lined up by the potential at its inner atoms. They are the bulk material's, and lack a thin layer's confinement, though a monolayer's are those of the lone sheet. A crystal's have r²SCAN's shift from spin–orbit coupling, which nothing else has, and a glass's lie in the tails of its bands. Against 10 measured activation energies of H₂'s reaction with dangling bonds and of the H's loss, with zero-point terms, HSE06 was 0.35 eV off on average (16% of their size). That missed our marks, but beat predicting no change between like cases. The others' mean misses were: HISS 0.36 eV (17%), r²SCAN 0.39 eV (18%). At the Si and Ge of a channel, its barriers counted from H₂ in the gas were on average 0.33 eV too low (21%), and its energies to free an H atom 0.48 eV too high (18%). Some of the measured barriers count from H₂ dissolved in the oxide, which could move that first error by 0.1 eV (6%) either way. Those are all in Si, SiGe, SiC or SiO₂, and no other material's, passivant's or step's energy was checked. r²SCAN's anharmonic X–H stretches were on average 2.6% from 12 measured ones, some of them on free surfaces. That failed our check, as it did no better between like cases than predicting no change. Against 10 measured levels of dangling bonds at Si and SiC under SiO₂, HSE06 was 0.58 eV off on average (28% of the gap). That failed our check, as it did no better between like cases than predicting no change. On Si its +1/0 levels were on average 0.31 eV too low (28%), and its 0/−1 levels 0.13 eV too high (12%). On SiC those of a C adatom over a second-layer C, which may not be the measured centre, were 2.01 eV too high (62%). Against 46 measured levels of main-group defects in bulk crystals, placed in the middle of such stacks' channels, HSE06 gave a value for 43, and was 0.13 eV off on average (7% of the gap). That missed our marks, but beat predicting no change between like cases. Against 24 measured levels of transition metals placed likewise, HSE06 was 0.18 eV off on average (13% of the gap). That passed our check. Against 9 measured levels in insulators, which are less surely assigned, HSE06 gave a value for 7, and was 0.54 eV off on average (8% of the insulator's calculated gap), mostly too low. That missed our marks, but beat predicting no change between like cases. Against 36 measured valence offsets at insulators, HSE06 was 0.73 eV off on average (36% of their size), mostly too low. That missed our marks, but beat predicting no change between like cases. HSE06's isotropic hyperfine couplings were a median of 22% from 9 measured ones. That missed our marks, but beat predicting no change between like cases. For HfO₂/SiO₂ on Si₀.₇₅Ge₀.₂₅(001), the HSE06 barrier for holes from amorphous HfO₂ into amorphous SiO₂, as a mean over its interfaces, is 0.54 eV (53%) under the median of 2 laboratories' measurements. "], "members": [{"member": "H", "note": "Bare: In HSE06's charge −2 every held start rebonded, so that the defect left the site at which it was made, or spread into the glass. A level to a charge that stayed includes that rearrangement, which needn't be undone when the carrier returns. Bare: In r²SCAN charge −1 lies 0.46 eV lower, by its relaxation alone, once the defect has moved to a site nearby, which isn't counted here. With the passivant: In charge +1 the atoms ended in different forms in HSE06 and r²SCAN, so part of their difference is one of structure. ", "HSE06": 0.44, "HISS": 0.8, "TASK": 0.27, "r²SCAN": 0.22}, {"member": "2 H", "note": "Bare: In HSE06's charge −2 every held start rebonded, so that the defect left the site at which it was made, or spread into the glass. A level to a charge that stayed includes that rearrangement, which needn't be undone when the carrier returns. Bare: In r²SCAN charge −1 lies 0.44 eV lower, by its relaxation alone, once the defect has moved to a site nearby, which isn't counted here.", "HSE06": 0.75, "HISS": 0.91, "r²SCAN": 0.57}, {"member": "3 H", "note": "Bare: In HSE06's charge −2 every held start rebonded, so that the defect left the site at which it was made, or spread into the glass. A level to a charge that stayed includes that rearrangement, which needn't be undone when the carrier returns. Bare: In r²SCAN charge −1 lies 0.44 eV lower, by its relaxation alone, once the defect has moved to a site nearby, which isn't counted here.", "HSE06": 0.68, "HISS": 0.99, "TASK": 0.67, "r²SCAN": 0.5}]}, {"quantity": "the level −1/−2 with the passivant, in eV over the valence edge of Si₀.₇₅Ge₀.₂₅", "methods_and_checks": ["Plane-wave PAW DFT, with waves that fade out about a cutoff of 510 eV and end at 561, the one k-point (¼, ¼, ¼) and 0.01 eV of Gaussian smearing. The meta-GGA r²SCAN and the screened hybrid HSE06 each relaxed all the atoms, at a fixed lattice. The learned potential PET-MAD proposed the forms. Each defect is in its lowest held charge, and a group such as OH is whole unless a note says otherwise. A layer's band edges are calculated apart, in the same functional on a k-mesh, and lined up by the potential at its inner atoms. They are the bulk material's, and lack a thin layer's confinement, though a monolayer's are those of the lone sheet. A crystal's have r²SCAN's shift from spin–orbit coupling, which nothing else has, and a glass's lie in the tails of its bands. Against 10 measured activation energies of H₂'s reaction with dangling bonds and of the H's loss, with zero-point terms, HSE06 was 0.35 eV off on average (16% of their size). That missed our marks, but beat predicting no change between like cases. The others' mean misses were: HISS 0.36 eV (17%), r²SCAN 0.39 eV (18%). At the Si and Ge of a channel, its barriers counted from H₂ in the gas were on average 0.33 eV too low (21%), and its energies to free an H atom 0.48 eV too high (18%). Some of the measured barriers count from H₂ dissolved in the oxide, which could move that first error by 0.1 eV (6%) either way. Those are all in Si, SiGe, SiC or SiO₂, and no other material's, passivant's or step's energy was checked. r²SCAN's anharmonic X–H stretches were on average 2.6% from 12 measured ones, some of them on free surfaces. That failed our check, as it did no better between like cases than predicting no change. Against 10 measured levels of dangling bonds at Si and SiC under SiO₂, HSE06 was 0.58 eV off on average (28% of the gap). That failed our check, as it did no better between like cases than predicting no change. On Si its +1/0 levels were on average 0.31 eV too low (28%), and its 0/−1 levels 0.13 eV too high (12%). On SiC those of a C adatom over a second-layer C, which may not be the measured centre, were 2.01 eV too high (62%). Against 46 measured levels of main-group defects in bulk crystals, placed in the middle of such stacks' channels, HSE06 gave a value for 43, and was 0.13 eV off on average (7% of the gap). That missed our marks, but beat predicting no change between like cases. Against 24 measured levels of transition metals placed likewise, HSE06 was 0.18 eV off on average (13% of the gap). That passed our check. Against 9 measured levels in insulators, which are less surely assigned, HSE06 gave a value for 7, and was 0.54 eV off on average (8% of the insulator's calculated gap), mostly too low. That missed our marks, but beat predicting no change between like cases. Against 36 measured valence offsets at insulators, HSE06 was 0.73 eV off on average (36% of their size), mostly too low. That missed our marks, but beat predicting no change between like cases. HSE06's isotropic hyperfine couplings were a median of 22% from 9 measured ones. That missed our marks, but beat predicting no change between like cases. For HfO₂/SiO₂ on Si₀.₇₅Ge₀.₂₅(001), the HSE06 barrier for holes from amorphous HfO₂ into amorphous SiO₂, as a mean over its interfaces, is 0.54 eV (53%) under the median of 2 laboratories' measurements. "], "members": [{"member": "H", "note": "Bare: In HSE06's charge −2 every held start rebonded, so that the defect left the site at which it was made, or spread into the glass. A level to a charge that stayed includes that rearrangement, which needn't be undone when the carrier returns. Bare: In r²SCAN charge −1 lies 0.46 eV lower, by its relaxation alone, once the defect has moved to a site nearby, which isn't counted here. With the passivant: In charge +1 the atoms ended in different forms in HSE06 and r²SCAN, so part of their difference is one of structure. ", "HSE06": 1.19, "HISS": 1.43, "TASK": 1.24}, {"member": "2 H", "note": "Bare: In HSE06's charge −2 every held start rebonded, so that the defect left the site at which it was made, or spread into the glass. A level to a charge that stayed includes that rearrangement, which needn't be undone when the carrier returns. Bare: In r²SCAN charge −1 lies 0.44 eV lower, by its relaxation alone, once the defect has moved to a site nearby, which isn't counted here.", "HSE06": 1.14, "HISS": 1.49, "TASK": 1.24}]}]}